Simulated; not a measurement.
{"formula": "CsGaZrBr6", "space_group": "P-31c", "property": "effective masses", "method": {"name": "r²SCAN+rVV10 without spin–orbit coupling or phonons, as the bare bands' conductivity masses, averaged over each edge's carriers at 300 K", "program": "The DFT code and BoltzTraP2 26.3.1"}, "notes": ["A carrier's mass is the harmonic mean over directions.", "The distance to the next band is the least at one k-point, among the states within 0.1 eV of the edge.", "Values are capped at 50 mₑ. A heavier mass is only rough, and the interpolation's noise can make it far too light.", "Coordinates of k are in the reciprocal axes of the conventional cell.", "The remaining notes are on the crystal's structure and ground state.", "The gap of a halide in r²SCAN+rVV10 is typically 25 to 35% too narrow, by our tests."], "caution": "Some of these results are doubtful; see the notes after them.", "values": {"electron_mass_mₑ": 13, "electron_masses_by_direction_mₑ": {"in the ab plane": 9.9, "along c": 34}, "electron_density_of_states_mass_mₑ": 20, "effective_density_of_conduction_states_at_300_K_per_cm3": 2.2e+21, "conduction_bottom_at": "near k = (0.16, 0.16, 0.11)", "distance_to_the_next_conduction_band_eV": 0.0, "hole_mass_mₑ": 14, "hole_masses_by_direction_mₑ": {"in the ab plane": 10, "along c": "over 50"}, "hole_density_of_states_mass_mₑ": 19, "effective_density_of_valence_states_at_300_K_per_cm3": 2.1e+21, "valence_top_at": "near k = (0.27, 0.27, 0.33)", "distance_to_the_next_valence_band_eV": 0.0}, "structure": {"cell": {"a": 7.474, "c": 14.992}, "sites": [["Cs", "2b", 0, 0, 0], ["Ga", "2c", "1/3", "2/3", 0.25], ["Zr", "2d", "2/3", "1/3", 0.25], ["Br", "12i", 0.0379, 0.3876, 0.6482]], "relaxed_in": "r²SCAN+rVV10", "starting_structure": "a calculated one from the Alexandria database"}, "ground_state": {"method": "r²SCAN+rVV10", "program": "dft", "energy_above_hull_meV_per_atom": 92, "magnetic_order": "none"}, "notes_on_the_results": {"notes": ["Holes, whose edge lies at a point near k = (0.27, 0.27, 0.33): 10.3 mₑ in the ab plane and 63 along c, with a harmonic mean of 14.3. Their density-of-states mass, with all bands and valleys, is 19.0 mₑ. At the edge's own wavevector, the next band lies 0.02 eV lower. Among the states within 0.1 eV of the edge, that vertical distance falls to zero."], "on_the_method": {"known_error": "We have no test on bands as narrow as its electrons' and holes', whose masses depend strongly on the functional, and whose real carriers often hop as small polarons."}}, "run_times": {"this_property": ["r²SCAN+rVV10 single point with band energies, 5 runs (18 atoms, 18 k-points): from 4 s (bands at 12 k-points) to 61 s (bands at 320 k-points) on 16 vCPUs, summing to 3.2 min.", "r²SCAN+rVV10 single point with band energies (18 atoms, 18 k-points, bands at 2 k-points): 16 s on 4 vCPUs (Intel Xeon).", "BoltzTraP2, band interpolation and Boltzmann transport (18 atoms, 8 bands, 213 irreducible k-points): 3 s on 4 vCPUs (Intel Xeon).", "Together these used 52 vCPU-minutes."]}}